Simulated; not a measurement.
{"formula": "Ba2Sc2O5", "space_group": "Pnma", "property": "lattice thermal conductivity", "of": {"temperature_K": 600}, "method": {"name": "the phonons' Boltzmann equation with three-phonon, four-phonon and isotope scattering, and wave-like tunnelling between branches, on forces from r²SCAN", "program": "The DFT code, phono3py 4.13 and FourPhonon 1.3, with our own scripts for the force constants", "known_error": "In our tests near 300 K, some in PBEsol, crystals that were too anharmonic for this method or had imaginary modes came out at 0.3 to 4 times the measured value."}, "notes": ["The crystal is taken as perfectly ordered, and any mixing of its elements on one kind of site, as in a solid solution, would usually lower the conductivity, and greatly if their masses differ widely.", "An element's sites are numbered in the order in which the structure lists them.", "Wavevectors q are in the reciprocal axes of the conventional cell.", "The remaining notes are on the crystal's structure and ground state.", "The gap in r²SCAN is typically 20 to 30% too narrow, by our tests."], "caution": "Some of these results are doubtful; see the notes after them.", "structure": {"cell": {"a": 5.934, "b": 16.324, "c": 6.063}, "sites": [["Ba", "8d", 0.0025, 0.109, 0.4863], ["Sc", "4a", 0, 0, 0], ["Sc", "4c", 0.0307, 0.25, 0.9324], ["O", "4c", 0.3506, 0.25, 0.8426], ["O", "8d", 0.0094, 0.6372, 0.9509], ["O", "8d", 0.2481, 0.0076, 0.7478]], "relaxed_in": "r²SCAN", "starting_structure": "a calculated one from the Alexandria database"}, "values": {"conductivity_W_per_m_K": null}, "ground_state": {"method": "r²SCAN", "program": "dft", "energy_above_hull_meV_per_atom": 33, "magnetic_order": "none"}, "notes_on_the_results": {"notes": ["The conductivity isn't settled, since at 600 K the calculated widths of its phonons are on average 8.0% of their frequencies, and we trust this perturbation theory only up to 8%. The fitted force constants give no imaginary phonon.", "The solution itself came to 1.76 W/(m K), as a mean over directions. That and the figures below may be far off, and count as no values. In our tests, crystals that were too anharmonic mostly came out at 0.4 to 0.9 times their measured conductivities, but CuI at 4 times. The force constants were fitted to the forces in 40 randomly displaced supercells, with Born charges found by perturbation theory with r²SCAN.", "By direction, the solution came to 2.09 W/(m K) along a, 1.55 along b and 1.65 along c.", "The heat capacity is 2.41 MJ/(m³ K). In displacements as large as classical thermal motion's, the cubic forces are 23% of the harmonic ones. The strongest bonds set that figure, which says little of a loosely held atom. Over all the modes, most of which carry little heat, the phonons' widths are on average 8.0% of their frequencies. Four-phonon collisions make 14% of the scattering of those that carry the heat.", "Half of the heat is carried by phonons below 49 cm⁻¹, and nine tenths below 375, in a spectrum that reaches 733. Half is carried by free paths of over 18 nm, in modes that hold 0.30% of the heat capacity. Half is carried by phonons that are faster than 2.8 km/s, and half by those that live longer than 5.2 ps. These medians follow whichever modes still carry the heat, so more scattering can raise them.", "By frequency, in steps of 100 cm⁻¹ from zero, the shares of the heat are 77, 5, 4, 5, 4 and 1%, with 4% above 600. By branch, counted from the lowest at each wavevector, the first 6 carry 15, 23, 16, 5, 11 and 2%, and the other 102 together 27%.", "These are the 8 modes with the largest shares of the heat on this mesh of 147 wavevectors, each with its number of equivalent wavevectors, its frequency, speed and lifetime, and their joint share: branch 2 at q = (0, 1/3, 0), ×2, 23 cm⁻¹, 3.1 km/s, 42 ps, 5.8%; branch 3 at q = (0, 0, 1/7), ×2, 45 cm⁻¹, 5.2 km/s, 11 ps, 4.9%; branch 2 at q = (1/7, 0, 0), ×2, 27 cm⁻¹, 3.1 km/s, 28 ps, 4.7%; branch 3 at q = (1/7, 0, 0), ×2, 47 cm⁻¹, 5.5 km/s, 8.0 ps, 4.2%; branch 5 at q = (1/7, 0, 1/7), ×4, 61 cm⁻¹, 4.8 km/s, 5.5 ps, 3.6%; branch 5 at q = (1/7, 1/3, 0), ×4, 60 cm⁻¹, 4.6 km/s, 5.4 ps, 3.1%; branch 2 at q = (0, 1/3, 1/7), ×4, 32 cm⁻¹, 2.8 km/s, 13 ps, 2.9%; branch 2 at q = (1/7, 0, 1/7), ×4, 37 cm⁻¹, 3.1 km/s, 11 ps, 2.8%. The modes nearest Γ also stand for the longer waves that the mesh misses, so their shares, and those of the lowest frequencies, depend on the mesh.", "It would be 12% higher without four-phonon scattering, the same with one isotope of each element, and the same by relaxation times, which treat every collision as resisting the flow. Tunnelling between modes gives 36% of it, or 0.63 W/(m K), which is left out of the shares of the heat above. Our own correction for the longest sound waves, which phono3py's mesh samples poorly, gives 13% of the conductivity. In grains of 100 nm, whose walls scatter every phonon, it is 1.51 W/(m K), or 86% as much. That includes 0.63 W/(m K) of tunnelling, which was calculated again with the walls' scattering added to the modes' widths. Of the heat in those grains, tunnelling aside, half is carried below 59 cm⁻¹ and nine tenths below 430, and the lowest three branches carry 45%. With tunnelling, the conductivity within such a grain is 1.79 W/(m K) along a, 1.32 along b and 1.43 along c. Tunnelling isn't calculated again for the mean values without four-phonon scattering and with one isotope of each element, but is held at 0.63 W/(m K).", "By the fitted force constants, the lowest optical mode at Γ is 48 cm⁻¹, moving the atoms mostly along a, with 81% of its kinetic energy on Ba and 10% on Sc (10% on Sc1); and the lowest mode of the waves that double the cell, at q = (0, 1/2, 0), is 32 cm⁻¹, moving the atoms mostly along c, with 66% of its kinetic energy on Ba, 17% on Sc (10% on Sc1) and 16% on O. Under 40 cm⁻¹ the fit can be off by tens of cm⁻¹, and can hide a weak instability. A mode can be low because its atoms are heavy, so these shares needn't show which atom is held most loosely.", "At 600 K its phonons are strongly damped. Heat then also shifts their frequencies, which is left out, and can change the value by a third or more.", "A separate calculation of its harmonic spectrum, by frozen waves, found no imaginary mode at its own wavevectors.", "The remaining notes are on the crystal's structure and ground state.", "Another structure of this formula, one from the Materials Project in space group Pbam, lies 15 meV per atom below the crystal."]}, "run_times": {"this_property": ["Drawing of randomly displaced supercells: 2 s on 4 vCPUs (AMD EPYC).", "r²SCAN single point, 44 runs: from 9 s (144 atoms, 1 k-point) to 55 s (180 atoms, 4 k-points) on 16 vCPUs, summing to 15 min.", "r²SCAN DFPT permittivity and Born charges with their ground state (36 atoms, 18 k-points, further k-points of its own for the field's response): 52 s on 16 vCPUs (AMD EPYC).", "phono3py and FourPhonon, phonon Boltzmann transport with three-phonon scattering and randomly sampled four-phonon processes, after a fit of force constants to given forces (36 atoms, 147 three-phonon q-points): 13 min on 16 vCPUs (AMD EPYC).", "Together these used 7.7 vCPU-hours."]}}